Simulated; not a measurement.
{"material": "CuS₂ on 6H-SiC(000-1)", "family": "contacts to silicon carbide", "design": {"semiconductor": "6H-SiC", "face": "(000-1)", "contact": "CuS2"}, "name": "CuS₂ on 6H-SiC(000-1)", "semiconductor": "6H-SiC", "semiconductor_face": "(000-1)", "contact": "CuS2", "contact_structure": "relaxed from COD 9000742", "contact_space_group": "Pa-3", "spin": "none, so any magnetic order is left out", "terminating_element": null, "segregated_element": null, "method": "Periodic cells of alternating semiconductor and contact, each with two interfaces and its own orientation of the contact, which takes the strain. The learned potential PET-MAD chose each cell's endings and arrangement. Our DFT code then relaxed all but the semiconductor's middle in r²SCAN (PAW, 480 eV). A barrier joins r²SCAN's Fermi level to the bulk's HSE06 band edges through the electrostatic potential in that middle, with spin–orbit coupling in the valence edge. It is the named face's, and the interface energy is the mean of that face's and the opposite one's. The interface energy is against the bulk semiconductor and the strained contact, whose strain energy is the learned potential's, at the chemical potentials given, which are in the middle of any range that is left free, and against the pure element for any added atoms. That with no reservoir has each cell at the potentials that favour it least, of those that the two crystals allow. A relaxation has settled once its forces are under 0.12 eV/Å and the next step promises under 0.03 eV, or once they are under 0.35 eV/Å and two steps have gained under 0.03 eV.", "check_against_measurements": {"summary": "This method failed its comparison with measurements on such contacts. Against 8 published barriers of cleanly laid or reacted contacts on bare 6H-SiC, it was 0.39 eV off (root mean square), and 0.18 eV too high on average. Seven more, on oxygen-covered 3C-SiC, were 0.71 eV too low. Over all 15, the difference between two contacts was 0.51 eV off, which is worse than the 0.41 eV of predicting none, and had the right sign in only 12 of 23 pairs that differ by 0.2 eV or more. Most compounds, and interface energies, are unchecked. The calculated gaps are 0.11 to 0.14 eV under the measured ones in Hara's thesis (Kyoto University). So these values are this method's, and aren't known to be a real contact's.", "properties": {}}, "notes": ["on this polar face the barrier is rough, as the potential's slope in the semiconductor's middle is followed in a straight line to the face", "every interface is clean and at 0 K; the search lets the outer 3 to 4 Å of each crystal mix, which for a reactive metal can take up most or all of the contact, as that may be only 11 Å thick", "the search is short and can miss the lowest arrangement, and the barriers have no image lowering or band bending", "the k-mesh is shifted to leave out the zone's centre, so states at a band's very edge aren't sampled; a negative barrier means that the Fermi level lies in the band, and its size is rough", "VASP supplied the band edges' small steps from the k-mesh to the true extrema, and the spin–orbit shift", "the search could add or remove outer atoms, so the element that meets the contact needn't be the one that usually ends this face"], "electron_barrier_eV": 0.98, "hole_barrier_eV": 1.93, "hse06_band_gap_eV": 2.91, "interface_energy_J_per_m2": 0.69, "interface_energy_with_no_reservoir_J_per_m2": 1.06, "values_are": "means over the cells", "cells_without_a_result": 0, "barrier_standard_error_eV": 0.56, "barrier_standard_error_is": "from these cells' scatter", "chemical_potentials_against_the_elements_eV": {"Si": -0.36, "C": -0.36, "Cu": -0.28, "S": -0.14}, "cells": [{"contact_face": "(111)", "contact_strains_percent": [-0.5, -0.5], "area_angstrom2": 57.4, "formula": "C63Cu16S34Si70", "electron_barrier_eV": 1.54, "hole_barrier_eV": 1.37, "interface_energy_J_per_m2": 0.66, "rough_electron_barrier_at_the_opposite_face_eV": 0.84, "k_mesh": [4, 4, 1], "largest_force_eV_per_angstrom": 0.062, "relaxation_settled": true, "thickest_mixed_layer_angstrom": 0.1, "contact_atoms": 50, "contact_atoms_over_3.6_angstrom_from_the_semiconductors": 39, "structure_from_the_learned_potential": {"lattice_angstrom": [[-7.692, -2.664, 0.0], [-1.538, -7.993, 0.0], [0.412, 0.663, 40.467]], "species": ["Cu", "Cu", "Cu", "Cu", "S", "S", "Si", "S", "S", "S", "S", "S", "Si", "Si", "Si", "Si", "Si", "Si", "Si", "C", "C", "C", "C", "C", "C", "C", "Si", "Si", "Si", "Si", "Si", "Si", "Si", "C", "C", "C", "C", "C", "C", "C", "Si", "Si", "Si", "Si", "Si", "Si", "Si", "C", "C", "C", "C", "C", "C", "C", "Si", "Si", "Si", "Si", "Si", "Si", "Si", "C", "C", "C", "C", "C", "C", "C", "Si", "Si", "Si", "Si", "Si", "Si", "Si", "C", "C", "C", "C", "C", "C", "C", "Si", "Si", "Si", "Si", "Si", "Si", "Si", "C", "C", "C", "C", "C", "C", "C", "Si", "Si", "Si", "Si", "Si", "Si", "Si", "C", "C", "C", "C", "C", "C", "C", "Si", "Si", "Si", "Si", "Si", "Si", "Si", "C", "C", "C", "C", "C", "C", "C", "Si", "Si", "Si", "Si", "Si", "Si", "Si", "C", "C", "C", "C", "C", "C", "C", "Si", "Si", "Si", "Si", "Si", "Si", "S", "S", "S", "S", "Cu", "Cu", "Cu", "Cu", "S", "S", "S", "S", "S", "S", "S", "S", "Cu", "Cu", "Cu", "Cu", "S", "S", "S", "S", "S", "S", "S", "S", "Cu", "Cu", "Cu", "Cu", "S", "S", "S", "S", "S", "S", "S"], "cartesian_positions_angstrom": [[-1.306, -4.912, -16.228], [-6.144, -7.1, -16.099], [-0.619, -2.018, -15.608], [-4.552, -3.213, -15.647], [-7.71, -6.544, -14.57], [-1.576, -1.219, -12.533], [-7.856, -7.261, -12.554], [-6.182, -8.662, -12.506], [-5.763, -3.739, -12.506], [-1.743, -6.13, -12.489], [-2.472, -3.135, -12.492], [-5.208, -5.776, -12.469], [-1.536, -0.906, -10.393], [-7.692, -6.289, -10.406], [-6.12, -3.547, -10.393], [-6.158, -8.848, -10.386], [-4.668, -6.167, -10.375], [-1.571, -6.206, -10.377], [-3.022, -3.507, -10.35], [-3.113, -7.107, -9.828], [-7.674, -4.467, -9.82], [-7.703, -9.762, -9.794], [-4.577, -4.406, -9.758], [-3.081, -1.75, -9.756], [-6.15, -7.1, -9.714], [-1.548, -4.452, -9.71], [-7.684, -4.451, -7.893], [-3.091, -7.108, -7.888], [-7.694, -9.768, -7.879], [-4.6, -4.429, -7.857], [-3.078, -1.763, -7.856], [-6.155, -7.102, -7.844], [-1.538, -4.443, -7.842], [-0.006, -0.004, -7.282], [-6.146, -5.319, -7.252], [-1.535, -2.659, -7.255], [-4.616, -2.656, -7.248], [-3.078, -5.338, -7.247], [-4.613, -7.988, -7.24], [-7.692, -7.999, -7.241], [-7.691, -7.995, -5.344], [-6.153, -5.324, -5.348], [-4.616, -2.661, -5.345], [-4.611, -7.991, -5.343], [-3.078, -5.335, -5.346], [-1.537, -2.661, -5.35], [-0.002, -0.002, -5.362], [-1.541, -4.441, -4.725], [-7.693, -4.439, -4.725], [-7.696, -9.772, -4.724], [-6.152, -7.103, -4.723], [-4.614, -4.44, -4.723], [-3.076, -1.776, -4.722], [-3.073, -7.108, -4.722], [-1.538, -4.441, -2.831], [-7.692, -4.441, -2.831], [-7.692, -9.77, -2.831], [-6.153, -7.105, -2.831], [-4.615, -4.441, -2.831], [-3.077, -1.776, -2.831], [-3.077, -7.105, -2.831], [-3.077, -3.553, -2.204], [-1.538, -0.888, -2.204], [-1.538, -6.217, -2.204], [-7.692, -6.217, -2.204], [-6.153, -3.553, -2.204], [-6.153, -8.882, -2.204], [-4.615, -6.217, -2.204], [-3.077, -3.553, -0.317], [-1.538, -0.888, -0.317], [-1.538, -6.217, -0.317], [-7.692, -6.217, -0.317], [-6.153, -3.553, -0.317], [-6.153, -8.882, -0.317], [-4.615, -6.217, -0.317], [-7.692, -7.993, 0.307], [-6.153, -5.329, 0.307], [-4.615, -2.664, 0.307], [-4.615, -7.993, 0.307], [-3.077, -5.329, 0.307], [-1.538, -2.664, 0.307], [0.0, 0.0, 0.307], [-7.692, -7.993, 2.2], [-6.153, -5.329, 2.2], [-4.615, -2.664, 2.2], [-4.615, -7.993, 2.2], [-3.077, -5.329, 2.2], [-1.538, -2.664, 2.2], [0.0, 0.0, 2.2], [-3.077, -3.553, 2.831], [-1.538, -0.888, 2.831], [-1.538, -6.217, 2.831], [-7.692, -6.217, 2.831], [-6.153, -3.553, 2.831], [-6.153, -8.882, 2.831], [-4.615, -6.217, 2.831], [-3.074, -3.552, 4.723], [-1.542, -0.892, 4.717], [-1.54, -6.221, 4.721], [-7.688, -6.222, 4.719], [-6.153, -3.552, 4.717], [-6.153, -8.884, 4.719], [-4.617, -6.216, 4.721], [-1.533, -4.444, 5.348], [-7.694, -4.442, 5.336], [-7.691, -9.769, 5.35], [-6.15, -7.115, 5.355], [-4.615, -4.437, 5.342], [-3.078, -1.774, 5.358], [-3.085, -7.113, 5.346], [-7.692, -4.445, 7.216], [-1.536, -4.451, 7.234], [-3.089, -7.11, 7.233], [-7.684, -9.767, 7.237], [-6.148, -7.118, 7.246], [-4.613, -4.438, 7.232], [-3.085, -1.772, 7.251], [-6.158, -5.341, 7.818], [-3.074, -5.342, 7.829], [-1.542, -7.988, 7.839], [-1.542, -2.666, 7.847], [-4.617, -2.657, 7.874], [-7.686, -7.997, 7.888], [-4.615, -7.999, 7.936], [-6.101, -5.307, 9.695], [-1.55, -7.99, 9.712], [-3.135, -5.32, 9.719], [-1.52, -2.676, 9.724], [-7.696, -8.006, 9.795], [-4.619, -2.725, 9.793], [-4.624, -8.006, 9.875], [-7.676, -4.437, 10.287], [-4.619, -4.458, 10.319], [-1.551, -4.454, 10.328], [-3.07, -7.105, 10.417], [-7.697, -9.782, 10.418], [-6.18, -7.081, 10.451], [-3.06, -1.817, 10.457], [-7.176, -4.362, 12.083], [-2.049, -4.515, 12.134], [-6.337, -6.51, 12.244], [-7.996, -10.158, 12.245], [-2.753, -6.732, 12.249], [-2.911, -2.365, 12.25], [-1.25, -1.381, 13.326], [-7.972, -7.422, 13.414], [-4.627, -6.816, 13.461], [-4.623, -2.078, 13.479], [-8.624, -7.772, 15.585], [-4.652, -6.394, 15.667], [-0.53, -0.964, 15.57], [-4.197, -2.392, 15.668], [-2.444, -6.777, 15.924], [-4.726, -4.36, 16.573], [-2.232, -1.931, 16.638], [-7.029, -8.882, 16.712], [-1.498, -3.732, 17.287], [-5.763, -7.405, 17.346], [-6.652, -4.029, 17.194], [-2.516, -6.802, 18.002], [-4.098, -8.577, 18.634], [-7.194, -5.907, 18.601], [-7.961, -9.93, 18.651], [-3.359, -4.613, 18.608], [-4.12, -2.407, 19.319], [-5.192, -5.458, 19.984], [-0.876, -1.731, 19.881], [-7.818, -7.872, 19.94], [-4.574, -7.268, 20.664], [-7.335, -2.976, 20.645], [-1.989, -4.84, 20.641], [-4.087, -2.396, 21.366], [-5.699, -4.147, 22.057], [-2.64, -6.842, 22.038], [-1.742, -2.761, 21.823], [-6.471, -8.174, 21.945], [-7.262, -6.006, 22.562], [-8.37, -8.997, 23.232], [-4.05, -5.39, 23.364], [-1.697, -0.856, 23.32], [-6.219, -2.784, 24.112], [-3.022, -4.403, 24.884], [-5.124, -8.569, 24.1]]}, "structure_relaxed_in_r2scan": {"lattice_angstrom": [[-7.692, -2.664, 0.0], [-1.538, -7.993, 0.0], [0.43, 0.673, 40.499]], "species": ["Cu", "Cu", "Cu", "Cu", "S", "S", "Si", "S", "S", "S", "S", "S", "Si", "Si", "Si", "Si", "Si", "Si", "Si", "C", "C", "C", "C", "C", "C", "C", "Si", "Si", "Si", "Si", "Si", "Si", "Si", "C", "C", "C", "C", "C", "C", "C", "Si", "Si", "Si", "Si", "Si", "Si", "Si", "C", "C", "C", "C", "C", "C", "C", "Si", "Si", "Si", "Si", "Si", "Si", "Si", "C", "C", "C", "C", "C", "C", "C", "Si", "Si", "Si", "Si", "Si", "Si", "Si", "C", "C", "C", "C", "C", "C", "C", "Si", "Si", "Si", "Si", "Si", "Si", "Si", "C", "C", "C", "C", "C", "C", "C", "Si", "Si", "Si", "Si", "Si", "Si", "Si", "C", "C", "C", "C", "C", "C", "C", "Si", "Si", "Si", "Si", "Si", "Si", "Si", "C", "C", "C", "C", "C", "C", "C", "Si", "Si", "Si", "Si", "Si", "Si", "Si", "C", "C", "C", "C", "C", "C", "C", "Si", "Si", "Si", "Si", "Si", "Si", "S", "S", "S", "S", "Cu", "Cu", "Cu", "Cu", "S", "S", "S", "S", "S", "S", "S", "S", "Cu", "Cu", "Cu", "Cu", "S", "S", "S", "S", "S", "S", "S", "S", "Cu", "Cu", "Cu", "Cu", "S", "S", "S", "S", "S", "S", "S"], "cartesian_positions_angstrom": [[-1.295, -4.906, -16.242], [-6.166, -7.088, -16.132], [-0.6, -2.005, -15.622], [-4.513, -3.243, -15.722], [-7.726, -6.549, -14.587], [-1.557, -1.212, -12.539], [-7.863, -7.251, -12.563], [-6.172, -8.644, -12.512], [-5.713, -3.701, -12.507], [-1.751, -6.117, -12.493], [-2.476, -3.122, -12.51], [-5.275, -5.772, -12.472], [-1.533, -0.911, -10.4], [-7.692, -6.283, -10.403], [-6.119, -3.549, -10.399], [-6.155, -8.85, -10.387], [-4.678, -6.169, -10.384], [-1.572, -6.205, -10.38], [-3.021, -3.51, -10.36], [-3.114, -7.11, -9.829], [-7.672, -4.461, -9.814], [-7.702, -9.761, -9.791], [-4.579, -4.412, -9.753], [-3.078, -1.754, -9.753], [-6.151, -7.106, -9.706], [-1.549, -4.451, -9.706], [-7.683, -4.453, -7.896], [-3.094, -7.108, -7.892], [-7.695, -9.769, -7.884], [-4.598, -4.434, -7.862], [-3.08, -1.768, -7.861], [-6.154, -7.106, -7.847], [-1.539, -4.445, -7.846], [-0.008, -0.004, -7.276], [-6.146, -5.322, -7.247], [-1.536, -2.66, -7.25], [-4.617, -2.66, -7.246], [-3.077, -5.339, -7.238], [-4.614, -7.992, -7.236], [-7.693, -7.999, -7.234], [-7.692, -7.997, -5.346], [-6.153, -5.325, -5.351], [-4.616, -2.662, -5.35], [-4.613, -7.993, -5.346], [-3.078, -5.334, -5.347], [-1.536, -2.662, -5.352], [-0.003, -0.001, -5.364], [-1.539, -4.44, -4.722], [-7.691, -4.439, -4.724], [-7.695, -9.773, -4.723], [-6.154, -7.104, -4.721], [-4.614, -4.44, -4.721], [-3.076, -1.777, -4.721], [-3.075, -7.108, -4.72], [-1.538, -4.441, -2.831], [-7.692, -4.441, -2.831], [-7.692, -9.77, -2.831], [-6.153, -7.105, -2.831], [-4.615, -4.441, -2.831], [-3.077, -1.776, -2.831], [-3.077, -7.105, -2.831], [-3.077, -3.553, -2.204], [-1.538, -0.888, -2.204], [-1.538, -6.217, -2.204], [-7.692, -6.217, -2.204], [-6.153, -3.553, -2.204], [-6.153, -8.882, -2.204], [-4.615, -6.217, -2.204], [-3.077, -3.553, -0.317], [-1.538, -0.888, -0.317], [-1.538, -6.217, -0.317], [-7.692, -6.217, -0.317], [-6.153, -3.553, -0.317], [-6.153, -8.882, -0.317], [-4.615, -6.217, -0.317], [-7.692, -7.993, 0.307], [-6.153, -5.329, 0.307], [-4.615, -2.664, 0.307], [-4.615, -7.993, 0.307], [-3.077, -5.329, 0.307], [-1.538, -2.664, 0.307], [0.0, 0.0, 0.307], [-7.692, -7.993, 2.2], [-6.153, -5.329, 2.2], [-4.615, -2.664, 2.2], [-4.615, -7.993, 2.2], [-3.077, -5.329, 2.2], [-1.538, -2.664, 2.2], [0.0, 0.0, 2.2], [-3.077, -3.553, 2.831], [-1.538, -0.888, 2.831], [-1.538, -6.217, 2.831], [-7.692, -6.217, 2.831], [-6.153, -3.553, 2.831], [-6.153, -8.882, 2.831], [-4.615, -6.217, 2.831], [-3.075, -3.551, 4.726], [-1.542, -0.889, 4.72], [-1.541, -6.22, 4.726], [-7.688, -6.22, 4.724], [-6.152, -3.55, 4.721], [-6.152, -8.884, 4.721], [-4.617, -6.217, 4.724], [-1.534, -4.443, 5.346], [-7.694, -4.439, 5.335], [-7.691, -9.768, 5.346], [-6.15, -7.115, 5.351], [-4.615, -4.436, 5.341], [-3.077, -1.772, 5.353], [-3.086, -7.111, 5.346], [-7.695, -4.443, 7.22], [-1.536, -4.448, 7.239], [-3.089, -7.109, 7.238], [-7.683, -9.763, 7.238], [-6.15, -7.117, 7.248], [-4.613, -4.435, 7.234], [-3.086, -1.768, 7.253], [-6.158, -5.339, 7.813], [-3.076, -5.339, 7.829], [-1.54, -7.985, 7.832], [-1.544, -2.662, 7.846], [-4.616, -2.653, 7.873], [-7.687, -7.995, 7.888], [-4.618, -7.997, 7.93], [-6.108, -5.306, 9.689], [-1.547, -7.989, 9.707], [-3.133, -5.318, 9.718], [-1.521, -2.673, 9.728], [-7.701, -8.004, 9.799], [-4.619, -2.724, 9.793], [-4.621, -8.002, 9.875], [-7.676, -4.435, 10.281], [-4.624, -4.463, 10.323], [-1.558, -4.451, 10.328], [-3.065, -7.098, 10.411], [-7.696, -9.784, 10.41], [-6.18, -7.079, 10.444], [-3.062, -1.815, 10.46], [-7.172, -4.365, 12.079], [-2.055, -4.503, 12.139], [-6.33, -6.508, 12.226], [-8.016, -10.141, 12.241], [-2.737, -6.742, 12.243], [-2.923, -2.364, 12.249], [-1.249, -1.362, 13.314], [-7.97, -7.444, 13.396], [-4.629, -6.825, 13.444], [-4.634, -2.092, 13.48], [-8.641, -7.793, 15.561], [-4.676, -6.413, 15.641], [-0.554, -1.0, 15.529], [-4.211, -2.399, 15.667], [-2.456, -6.798, 15.93], [-4.741, -4.377, 16.58], [-2.249, -1.94, 16.643], [-7.056, -8.898, 16.738], [-1.542, -3.754, 17.292], [-5.775, -7.418, 17.346], [-6.673, -4.059, 17.185], [-2.53, -6.818, 18.0], [-4.107, -8.577, 18.64], [-7.206, -5.912, 18.578], [-7.962, -9.914, 18.687], [-3.349, -4.62, 18.633], [-4.107, -2.402, 19.336], [-5.16, -5.445, 20.014], [-0.864, -1.726, 19.881], [-7.8, -7.83, 19.959], [-4.563, -7.259, 20.669], [-7.325, -2.96, 20.61], [-1.962, -4.833, 20.667], [-4.093, -2.384, 21.359], [-5.677, -4.128, 22.052], [-2.618, -6.838, 22.041], [-1.754, -2.748, 21.854], [-6.439, -8.144, 21.97], [-7.255, -5.95, 22.579], [-8.342, -8.988, 23.229], [-4.026, -5.387, 23.36], [-1.675, -0.838, 23.325], [-6.183, -2.773, 24.083], [-3.003, -4.441, 24.915], [-5.097, -8.561, 24.118]]}}, {"contact_face": "(111)", "contact_strains_percent": [-0.5, -0.5], "area_angstrom2": 57.4, "formula": "C63Cu16S35Si69", "electron_barrier_eV": 0.42, "hole_barrier_eV": 2.49, "interface_energy_J_per_m2": 0.71, "rough_electron_barrier_at_the_opposite_face_eV": 0.17, "k_mesh": [4, 4, 1], "largest_force_eV_per_angstrom": 0.088, "relaxation_settled": true, "thickest_mixed_layer_angstrom": 0.3, "contact_atoms": 51, "contact_atoms_over_3.6_angstrom_from_the_semiconductors": 35, "structure_from_the_learned_potential": {"lattice_angstrom": [[6.153, 5.329, 0.0], [-7.692, 2.664, 0.0], [-1.218, -1.803, 39.93]], "species": ["Cu", "Cu", "Cu", "Cu", "S", "S", "S", "S", "S", "S", "Si", "S", "Si", "Si", "Si", "Si", "Si", "Si", "Si", "C", "C", "C", "C", "C", "C", "C", "Si", "Si", "Si", "Si", "Si", "Si", "Si", "C", "C", "C", "C", "C", "C", "C", "Si", "Si", "Si", "Si", "Si", "Si", "Si", "C", "C", "C", "C", "C", "C", "C", "Si", "Si", "Si", "Si", "Si", "Si", "Si", "C", "C", "C", "C", "C", "C", "C", "Si", "Si", "Si", "Si", "Si", "Si", "Si", "C", "C", "C", "C", "C", "C", "C", "Si", "Si", "Si", "Si", "Si", "Si", "Si", "C", "C", "C", "C", "C", "C", "C", "Si", "Si", "Si", "Si", "Si", "Si", "Si", "C", "C", "C", "C", "C", "C", "C", "Si", "Si", "Si", "Si", "Si", "Si", "Si", "C", "C", "C", "C", "C", "C", "C", "Si", "Si", "Si", "Si", "Si", "Si", "Si", "C", "C", "C", "C", "C", "C", "C", "Si", "S", "Si", "Si", "Si", "Si", "S", "S", "S", "S", "Cu", "Cu", "Cu", "Cu", "S", "S", "S", "S", "S", "S", "S", "S", "Cu", "Cu", "Cu", "Cu", "S", "S", "S", "S", "S", "S", "S", "S", "Cu", "Cu", "Cu", "Cu", "S", "S", "S", "S", "S", "S", "S"], "cartesian_positions_angstrom": [[1.32, 6.581, -15.8], [-2.561, 3.483, -15.123], [1.278, 2.38, -14.952], [4.293, 4.871, -14.642], [-3.113, 1.473, -14.384], [-3.008, 6.398, -12.576], [-4.402, 4.71, -12.536], [-0.211, 2.046, -12.534], [-1.418, 3.8, -12.515], [-6.01, 2.194, -12.485], [2.154, 6.701, -12.499], [1.621, 4.656, -12.444], [4.613, 4.388, -10.416], [-1.509, 4.378, -10.396], [0.002, 1.801, -10.38], [-3.123, 1.782, -10.394], [-4.599, 4.474, -10.372], [0.012, 7.141, -10.357], [1.54, 4.475, -10.336], [-1.549, 0.865, -9.853], [-1.519, 6.192, -9.83], [-6.15, 3.588, -9.773], [-3.077, 3.555, -9.765], [3.081, 3.566, -9.752], [0.018, 3.548, -9.741], [1.513, 6.232, -9.698], [-1.545, 0.877, -7.898], [-1.53, 6.207, -7.887], [-6.152, 3.571, -7.86], [-3.078, 3.552, -7.865], [3.083, 3.558, -7.852], [0.004, 3.552, -7.847], [1.53, 6.227, -7.83], [-7.693, 2.661, -7.284], [-1.539, 2.652, -7.269], [-3.068, 5.33, -7.26], [3.079, 5.334, -7.251], [1.544, 2.673, -7.24], [-4.62, 2.678, -7.242], [-0.006, 5.327, -7.239], [-4.615, 2.67, -5.342], [-3.071, 5.33, -5.35], [-1.538, 2.659, -5.354], [-0.003, 5.33, -5.341], [-0.0, -0.0, -5.358], [1.54, 2.667, -5.34], [3.081, 5.331, -5.346], [-6.156, 3.553, -4.725], [3.08, 3.553, -4.724], [-3.073, 3.554, -4.726], [-1.538, 6.22, -4.725], [-1.535, 0.887, -4.727], [-0.002, 3.552, -4.724], [1.54, 6.218, -4.724], [-6.153, 3.553, -2.831], [3.077, 3.553, -2.831], [-3.077, 3.553, -2.831], [-1.538, 6.217, -2.831], [-1.538, 0.888, -2.831], [0.0, 3.553, -2.831], [1.538, 6.217, -2.831], [0.0, 1.776, -2.204], [1.538, 4.441, -2.204], [-4.615, 4.441, -2.204], [4.615, 4.441, -2.204], [-3.077, 1.776, -2.204], [-1.538, 4.441, -2.204], [0.0, 7.105, -2.204], [0.0, 1.776, -0.317], [1.538, 4.441, -0.317], [-4.615, 4.441, -0.317], [4.615, 4.441, -0.317], [-3.077, 1.776, -0.317], [-1.538, 4.441, -0.317], [0.0, 7.105, -0.317], [-4.615, 2.664, 0.307], [-3.077, 5.329, 0.307], [-1.538, 2.664, 0.307], [0.0, 5.329, 0.307], [0.0, 0.0, 0.307], [1.538, 2.664, 0.307], [3.077, 5.329, 0.307], [-4.615, 2.664, 2.2], [-3.077, 5.329, 2.2], [-1.538, 2.664, 2.2], [0.0, 5.329, 2.2], [0.0, 0.0, 2.2], [1.538, 2.664, 2.2], [3.077, 5.329, 2.2], [0.0, 1.776, 2.831], [1.538, 4.441, 2.831], [-4.615, 4.441, 2.831], [4.615, 4.441, 2.831], [-3.077, 1.776, 2.831], [-1.538, 4.441, 2.831], [0.0, 7.105, 2.831], [0.002, 1.772, 4.726], [1.529, 4.445, 4.712], [-4.62, 4.438, 4.718], [4.614, 4.437, 4.714], [-3.072, 1.767, 4.714], [-1.538, 4.438, 4.715], [0.006, 7.11, 4.716], [-6.152, 3.55, 5.373], [3.06, 3.558, 5.33], [-3.078, 3.539, 5.333], [-1.529, 6.221, 5.332], [-1.535, 0.877, 5.36], [-0.001, 3.55, 5.354], [1.542, 6.221, 5.353], [3.045, 3.562, 7.201], [-1.521, 6.224, 7.206], [-3.076, 3.531, 7.207], [1.543, 6.227, 7.238], [0.001, 3.547, 7.24], [-1.534, 0.871, 7.249], [-6.152, 3.546, 7.271], [-3.09, 5.335, 7.714], [0.015, 5.334, 7.856], [-1.538, 2.644, 7.86], [3.064, 5.33, 7.887], [1.531, 2.659, 7.9], [-1.534, 7.977, 7.913], [-4.602, 2.667, 7.915], [-3.108, 5.345, 9.524], [0.01, 5.356, 9.743], [-1.548, 2.641, 9.746], [3.052, 5.319, 9.786], [1.54, 2.649, 9.805], [-1.542, 7.921, 9.829], [-4.56, 2.706, 9.83], [-1.588, 6.103, 10.328], [-3.0, 3.662, 10.331], [-0.02, 3.564, 10.342], [3.099, 3.522, 10.343], [-1.539, 0.85, 10.44], [-6.158, 3.547, 10.462], [1.538, 6.235, 10.512], [-2.179, 4.815, 11.702], [-0.328, 3.764, 12.146], [3.64, 3.514, 12.164], [4.416, 5.771, 12.273], [-5.942, 3.325, 12.312], [1.405, 6.648, 12.426], [-2.834, 2.002, 13.211], [0.02, 0.087, 13.442], [2.278, 2.48, 13.454], [0.959, 5.567, 14.228], [-0.725, 4.624, 15.497], [-3.978, 1.824, 15.451], [3.196, 2.984, 15.574], [-0.009, 0.566, 15.651], [-2.958, 4.02, 15.831], [4.424, 4.692, 16.476], [-0.156, 2.629, 16.506], [-5.85, 2.438, 16.659], [-0.321, 5.938, 17.337], [1.715, 2.988, 17.267], [3.192, 6.143, 17.243], [-3.008, 4.087, 17.901], [-1.54, 2.327, 18.543], [-5.36, 3.701, 18.593], [1.547, 5.018, 18.578], [-2.333, 6.334, 18.556], [-0.021, 0.564, 19.256], [3.43, 4.117, 19.911], [-4.758, 1.747, 19.9], [-0.166, 3.84, 19.862], [-4.885, 4.971, 20.586], [-2.894, 2.08, 20.594], [-1.403, 5.269, 20.59], [-0.001, 0.542, 21.296], [0.045, 6.767, 21.913], [3.825, 5.394, 22.006], [-3.055, 4.134, 21.994], [0.822, 2.793, 21.863], [1.546, 4.979, 22.345], [-1.164, 3.244, 23.144], [-3.224, 6.087, 23.475], [-4.715, 2.954, 23.285], [-1.747, 1.453, 23.986], [-1.3, 6.535, 24.049], [1.728, 1.748, 24.049]]}, "structure_relaxed_in_r2scan": {"lattice_angstrom": [[6.153, 5.329, 0.0], [-7.692, 2.664, 0.0], [-1.192, -1.838, 40.058]], "species": ["Cu", "Cu", "Cu", "Cu", "S", "S", "S", "S", "S", "S", "Si", "S", "Si", "Si", "Si", "Si", "Si", "Si", "Si", "C", "C", "C", "C", "C", "C", "C", "Si", "Si", "Si", "Si", "Si", "Si", "Si", "C", "C", "C", "C", "C", "C", "C", "Si", "Si", "Si", "Si", "Si", "Si", "Si", "C", "C", "C", "C", "C", "C", "C", "Si", "Si", "Si", "Si", "Si", "Si", "Si", "C", "C", "C", "C", "C", "C", "C", "Si", "Si", "Si", "Si", "Si", "Si", "Si", "C", "C", "C", "C", "C", "C", "C", "Si", "Si", "Si", "Si", "Si", "Si", "Si", "C", "C", "C", "C", "C", "C", "C", "Si", "Si", "Si", "Si", "Si", "Si", "Si", "C", "C", "C", "C", "C", "C", "C", "Si", "Si", "Si", "Si", "Si", "Si", "Si", "C", "C", "C", "C", "C", "C", "C", "Si", "Si", "Si", "Si", "Si", "Si", "Si", "C", "C", "C", "C", "C", "C", "C", "Si", "S", "Si", "Si", "Si", "Si", "S", "S", "S", "S", "Cu", "Cu", "Cu", "Cu", "S", "S", "S", "S", "S", "S", "S", "S", "Cu", "Cu", "Cu", "Cu", "S", "S", "S", "S", "S", "S", "S", "S", "Cu", "Cu", "Cu", "Cu", "S", "S", "S", "S", "S", "S", "S"], "cartesian_positions_angstrom": [[1.408, 6.55, -15.926], [-2.656, 3.332, -15.492], [1.32, 2.388, -15.221], [4.337, 4.836, -14.657], [-3.083, 1.451, -14.405], [-3.012, 6.42, -12.581], [-4.402, 4.74, -12.536], [-0.128, 2.07, -12.518], [-1.451, 3.728, -12.494], [-6.0, 2.211, -12.501], [2.164, 6.702, -12.541], [1.604, 4.656, -12.452], [4.607, 4.39, -10.424], [-1.51, 4.372, -10.4], [-0.002, 1.804, -10.381], [-3.119, 1.784, -10.407], [-4.596, 4.476, -10.379], [0.013, 7.141, -10.373], [1.537, 4.475, -10.344], [-1.548, 0.869, -9.84], [-1.521, 6.196, -9.824], [-6.152, 3.587, -9.769], [-3.083, 3.559, -9.75], [3.077, 3.566, -9.737], [0.017, 3.549, -9.719], [1.513, 6.234, -9.696], [-1.549, 0.878, -7.903], [-1.531, 6.208, -7.893], [-6.153, 3.573, -7.867], [-3.082, 3.552, -7.868], [3.08, 3.559, -7.855], [0.003, 3.555, -7.847], [1.526, 6.228, -7.838], [-7.695, 2.663, -7.274], [-1.541, 2.654, -7.258], [-3.07, 5.332, -7.25], [3.075, 5.335, -7.242], [1.542, 2.673, -7.229], [-4.623, 2.677, -7.233], [-0.008, 5.33, -7.228], [-4.618, 2.67, -5.344], [-3.073, 5.331, -5.352], [-1.54, 2.659, -5.355], [-0.005, 5.33, -5.342], [-0.002, -0.001, -5.362], [1.54, 2.666, -5.342], [3.078, 5.332, -5.348], [-6.158, 3.553, -4.72], [3.079, 3.554, -4.719], [-3.075, 3.554, -4.722], [-1.54, 6.221, -4.72], [-1.536, 0.887, -4.723], [-0.003, 3.552, -4.719], [1.538, 6.218, -4.719], [-6.153, 3.553, -2.831], [3.077, 3.553, -2.831], [-3.077, 3.553, -2.831], [-1.538, 6.217, -2.831], [-1.538, 0.888, -2.831], [0.0, 3.553, -2.831], [1.538, 6.217, -2.831], [0.0, 1.776, -2.204], [1.538, 4.441, -2.204], [-4.615, 4.441, -2.204], [4.615, 4.441, -2.204], [-3.077, 1.776, -2.204], [-1.538, 4.441, -2.204], [0.0, 7.105, -2.204], [0.0, 1.776, -0.317], [1.538, 4.441, -0.317], [-4.615, 4.441, -0.317], [4.615, 4.441, -0.317], [-3.077, 1.776, -0.317], [-1.538, 4.441, -0.317], [0.0, 7.105, -0.317], [-4.615, 2.664, 0.307], [-3.077, 5.329, 0.307], [-1.538, 2.664, 0.307], [0.0, 5.329, 0.307], [0.0, 0.0, 0.307], [1.538, 2.664, 0.307], [3.077, 5.329, 0.307], [-4.615, 2.664, 2.2], [-3.077, 5.329, 2.2], [-1.538, 2.664, 2.2], [0.0, 5.329, 2.2], [0.0, 0.0, 2.2], [1.538, 2.664, 2.2], [3.077, 5.329, 2.2], [0.0, 1.776, 2.831], [1.538, 4.441, 2.831], [-4.615, 4.441, 2.831], [4.615, 4.441, 2.831], [-3.077, 1.776, 2.831], [-1.538, 4.441, 2.831], [0.0, 7.105, 2.831], [0.002, 1.772, 4.728], [1.53, 4.445, 4.714], [-4.619, 4.437, 4.721], [4.614, 4.438, 4.717], [-3.072, 1.768, 4.715], [-1.538, 4.438, 4.72], [0.006, 7.11, 4.717], [-6.152, 3.55, 5.37], [3.06, 3.558, 5.33], [-3.078, 3.539, 5.332], [-1.528, 6.222, 5.332], [-1.535, 0.877, 5.356], [-0.001, 3.55, 5.353], [1.542, 6.222, 5.348], [3.047, 3.562, 7.208], [-1.519, 6.224, 7.212], [-3.077, 3.529, 7.212], [1.544, 6.224, 7.24], [0.002, 3.544, 7.247], [-1.532, 0.872, 7.251], [-6.152, 3.544, 7.274], [-3.089, 5.334, 7.712], [0.018, 5.332, 7.851], [-1.539, 2.644, 7.856], [3.067, 5.329, 7.881], [1.533, 2.657, 7.898], [-1.534, 7.977, 7.908], [-4.603, 2.664, 7.91], [-3.103, 5.338, 9.523], [0.015, 5.347, 9.747], [-1.543, 2.642, 9.753], [3.052, 5.316, 9.789], [1.541, 2.646, 9.815], [-1.542, 7.921, 9.837], [-4.562, 2.695, 9.84], [-1.588, 6.1, 10.318], [-3.006, 3.658, 10.329], [-0.014, 3.559, 10.335], [3.107, 3.519, 10.336], [-1.54, 0.848, 10.437], [-6.154, 3.542, 10.462], [1.539, 6.228, 10.515], [-2.179, 4.821, 11.703], [-0.34, 3.769, 12.138], [3.641, 3.519, 12.164], [4.433, 5.797, 12.28], [-5.926, 3.333, 12.323], [1.411, 6.629, 12.465], [-2.827, 1.984, 13.245], [0.032, 0.061, 13.436], [2.242, 2.517, 13.434], [0.945, 5.555, 14.239], [-0.775, 4.657, 15.47], [-3.982, 1.838, 15.48], [3.171, 3.014, 15.553], [-0.036, 0.582, 15.646], [-2.988, 4.043, 15.806], [4.4, 4.695, 16.47], [-0.195, 2.647, 16.516], [-5.879, 2.455, 16.677], [-0.358, 5.955, 17.344], [1.689, 2.978, 17.26], [3.17, 6.141, 17.265], [-3.035, 4.095, 17.878], [-1.542, 2.361, 18.534], [-5.398, 3.711, 18.608], [1.522, 5.026, 18.544], [-2.346, 6.309, 18.577], [-0.043, 0.569, 19.271], [3.444, 4.106, 19.916], [-4.768, 1.766, 19.913], [-0.139, 3.87, 19.894], [-4.911, 4.991, 20.576], [-2.908, 2.139, 20.552], [-1.399, 5.263, 20.617], [-0.046, 0.542, 21.286], [0.046, 6.77, 21.918], [3.903, 5.407, 21.995], [-3.032, 4.142, 22.032], [0.831, 2.826, 21.885], [1.642, 5.028, 22.363], [-1.142, 3.241, 23.18], [-3.171, 6.02, 23.568], [-4.714, 2.962, 23.204], [-1.707, 1.426, 24.007], [-1.222, 6.494, 24.056], [1.791, 1.768, 24.068]]}}], "notes_on_the_results": {"notes": ["the search could add or remove atoms at the chemical potentials given, as if from a reservoir, and the interface energy includes what that gained; had the two crystals been their only source, with pure elements left over, the same cells would give 1.06 J/m², or less if those elements reacted in turn"]}, "run_times": ["structure search with the learned potential PET-MAD, 2 runs (183 atoms): 976 to 993 s each on 16 vCPUs (AMD EPYC).", "r²SCAN relaxation in our DFT code, 2 runs (183 atoms): 295 to 305 s each on 16 vCPUs (Intel Xeon).", "r²SCAN single point in our DFT code (183 atoms): 1,405 s on 16 vCPUs (Intel Xeon).", "r²SCAN single point in our DFT code (183 atoms): 304 s on 16 vCPUs (Intel Xeon)."]}